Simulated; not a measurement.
{"formula": "Y2CTe", "space_group": "P6_3/mmc", "property": "orbital make-up of the electronic states", "method": {"name": "r²SCAN, with Löwdin's projections of the states", "program": "our DFT code", "known_error": "In our tests on 61 crystals, our DFT code and VASP agreed within 0.05 eV on a centre and 1 point on a share nine times in ten, but another choice of orbitals often changes a share by 10 to 60% of itself, and typically moves a centre by 0.1 eV, or by 0.3 for an early metal's d and 0.7 for a metal's p."}, "notes": ["Our DFT code projects the states on free atoms' orbitals, made orthogonal by Löwdin's method, and our own script averages over energy, so counts and shares are approximate.", "A shell's centre is the mean energy of the middle 80% of its filled states, over all its element's atoms, and its marks are the means around their 10% and 90% points. Its count includes its share of the bonds, so a formally empty shell has one too.", "Energies are from the Fermi level, and states are counted down to −17 eV. A shell may have gaps between its marks, so its centre is a mean and needn't be a level. Weight in a distant band can pull a mark far out, and the centre too.", "Densities of states are of both spins, and are converged to about 5%, except beside narrow peaks and in dips. Those at the Fermi level are averaged over about 0.1 eV, so beside a steep edge they take in its tail.", "The rest of the states lies in shells that aren't named, such as most elements' outer s, or in no orbital, as between the atoms. Most metals' empty p shells aren't projected on, so their neighbours' counts and shares take in part of that weight.", "The d shell of Y is wide enough to take in part of the neighbours' states, so its weight in the filled states and at the Fermi level can be too high.", "These states are calculated without spin–orbit coupling, which would split Te 5p."], "structure": {"cell": {"a": 3.854, "c": 13.965}, "sites": [["Y", "4f", "1/3", "2/3", 0.5937], ["C", "2a", 0, 0, 0], ["Te", "2c", "1/3", "2/3", 0.25]], "relaxed_in": "r²SCAN", "starting_structure": "a calculated one from the Open Quantum Materials Database"}, "values": {"filled_shells": {"Y 4d": {"electrons_per_atom": 1.9, "centre_eV": null, "lower_mark_eV": null, "upper_mark_eV": -1.2}, "C 2p": {"electrons_per_atom": 3.4, "centre_eV": -1.59, "lower_mark_eV": -2.5, "upper_mark_eV": -1.1}, "Te 5s": {"electrons_per_atom": 1.6, "centre_eV": -11.48, "lower_mark_eV": -12.1, "upper_mark_eV": -10.2}, "Te 5p": {"electrons_per_atom": 4.6, "centre_eV": -3.06, "lower_mark_eV": null, "upper_mark_eV": -1.2}}, "states_at_the_fermi_level_per_eV_per_atom": 0.089, "mean_states_per_eV_per_atom_in_ranges_from_the_fermi_level": {"−1.5 to 0 eV": 0.61, "−0.3 to 0 eV": 0.06, "0 to 0.3 eV": 0.14, "0 to 1.5 eV": 0.3}, "shares_at_the_fermi_level_percent": {"Y 4d": 63, "Te 5p": 24, "C 2p": 9, "the rest": 3}, "states_at_the_fermi_level_per_eV_per_atom_of_its_element": {"Y 4d": 0.11, "C 2p": 0.034, "Te 5s": 0.0, "Te 5p": 0.086}}, "ground_state": {"method": "r²SCAN", "program": "our DFT code", "energy_above_hull_meV_per_atom": 0, "magnetic_order": "none"}, "notes_on_the_results": {"notes": ["Part of Y 4d lies far down, among the s bands, which pull its lower mark down to −9.1 eV, and can pull its centre too, which comes out at −2.83 eV, so neither is given as a value.", "Part of Te 5p lies far down, among the s bands, which pull its lower mark down to −4.5 eV, so that isn't given as a value.", "Within 1.5 eV of the Fermi level the density of states, per eV and atom and averaged over about 0.1 eV, is highest (1.90) at −1.30 eV. It stays above half of that from −2.23 to −1.07 eV, which reaches beyond those 1.5 eV. Within 1.5 eV of the Fermi level it is lowest (0.056) at −0.20 eV."]}, "run_times": {"this_property": ["Our DFT code, r²SCAN single point with density of states (8 atoms, 363 k-points, 2,000-point k-mesh for the density of states): 30 s on 4 vCPUs (AMD EPYC)."]}}